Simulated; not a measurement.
{"formula": "NiPdTe3", "space_group": "Pm", "property": "Bader charges", "method": {"name": "r²SCAN, with Bader's analysis of the density", "program": "our DFT code", "known_error": "In our tests on over 100 crystals, our DFT code's and VASP's mean charges of an element differed by 0.01 e in the median, and by about 0.3 e at most, in perchlorates, where our DFT code's match a calculation with all the electrons."}, "notes": ["Sites are numbered by element in the order of the structure's list, and are given only where an element's atoms differ by 0.05 e or more.", "A Bader charge is not an oxidation state: in a salt it's usually smaller, and in an alloy it also counts how the atoms share the space.", "Our own script averages the atoms' charges, and gives any maximum of the density on a bond between two like atoms of a non-metal or metalloid to those atoms.", "Electrons between the atoms, as in an electride, count as an atom's unless the density has a maximum there.", "The values leave out spin–orbit coupling."], "structure": {"cell": {"a": 5.519, "b": 3.77, "c": 6.197, "beta": 113.47}, "sites": [["Ni", "1a", 0, 0, 0], ["Pd", "1b", 0.4479, 0.5, 0.3118], ["Te", "1a", 0.5756, 0, 0.643], ["Te", "1b", 0.2012, 0.5, 0.8521], ["Te", "1b", 0.914, 0.5, 0.2359]], "relaxed_in": "r²SCAN", "starting_structure": "a calculated one from the Alexandria database"}, "values": {"mean_charges_e": {"Ni": 0.08, "Pd": -0.17, "Te": 0.03}, "charges_of_unlike_sites_e": {"Te1": 0.09, "Te2": 0.03, "Te3": -0.03}, "mean_basin_volumes_Å3": {"Ni": 13.1, "Pd": 19.7, "Te": 28.5}}, "ground_state": {"method": "r²SCAN", "program": "our DFT code", "energy_above_hull_meV_per_atom": 91, "magnetic_order": "none"}, "run_times": {"this_property": ["Our DFT code, r²SCAN single point with Bader charges (5 atoms, 770 k-points): 38 s on 4 vCPUs (AMD EPYC)."]}}